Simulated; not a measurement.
{"formula": "Li3Ce2ZrS6", "space_group": "C2/m", "property": "band gap", "method": {"name": "HSE06, without phonons or spin–orbit coupling", "program": "dft", "known_error": "In our tests HSE06 left no gap in two magnets that are measured to have one of about 1 eV or more."}, "notes": ["The calculation keeps the crystal's symmetry, so it could miss a gap that needs orbitals or charges to order, or atoms to pair.", "The remaining notes are on the crystal's structure and ground state.", "r²SCAN leaves the 4f electron of trivalent Ce at the Fermi level, which can make an insulator a metal. A partly filled 4f shell has several states in r²SCAN, and a calculation can end in one that is up to 0.1 eV per atom above the lowest.", "r²SCAN can give a metal moments that are too large, or that the real one lacks, and can choose the wrong order."], "structure": {"cell": {"a": 6.817, "b": 11.915, "c": 6.558, "beta": 109.4}, "sites": [["Li", "2a", 0, 0, 0], ["Li", "4g", 0, 0.3548, 0], ["Ce", "4h", 0, 0.1691, 0.5], ["Zr", "2d", 0, 0.5, 0.5], ["S", "4i", 0.2676, 0, 0.7484], ["S", "8j", 0.2364, 0.347, 0.7555]], "relaxed_in": "r²SCAN", "starting_structure": "a calculated one from the Alexandria database"}, "values": {"band_gap_eV": 0.0}, "ground_state": {"method": "r²SCAN", "program": "dft", "energy_above_hull_meV_per_atom": 68, "band_gap_eV": 0.0, "magnetic_order": "antiferromagnetic"}, "run_times": {"this_property": ["HSE06 single point with band energies, with its SCF unconverged, 2 runs (12 atoms, 4×4×4 k-mesh, bands at 4 k-points, spin-polarised): 1.8 to 2.4 min each on 16 vCPUs (Intel Xeon).", "PBEsol+U single point, 2 runs (12 atoms, 12 k-points, spin-polarised): 23 to 89 s each on 4 vCPUs (Intel Xeon).", "PBEsol+U search for the lowest filling of the orbitals (12 atoms, 12 k-points, spin-polarised, light settings): 58 s on 4 vCPUs (Intel Xeon).", "HSE06 single point with band energies (12 atoms, 4×4×4 k-mesh, bands at 4 k-points, spin-polarised): 6.5 min on 16 vCPUs (AMD EPYC).", "Together these used 3.0 vCPU-hours."]}}